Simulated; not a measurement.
{"formula": "RbPdAlF6", "space_group": "Pnma", "property": "refractive index and optical absorption", "method": {"name": "r²SCAN by independent particles, moved to HSE06's gap, without excitons, local fields, phonons or spin–orbit coupling", "program": "dft", "known_error": "We have no test on magnets, and in our tests on 54 other crystals with direct gaps over 1.2 eV, it missed the refractive index measured below the gap by 3% on average."}, "notes": ["In a magnet one shift for all transitions is crude, and those within an ion's own shell, which colour many such crystals, are missing.", "The onsets share the error of HSE06's gap. In our one test on a magnet of a 4d or 5d metal HSE06's gap was about 2 eV wider than the measured one, and in 44 magnetic insulators of 3d metals it missed by 0.7 eV on average.", "Coordinates of k are in the reciprocal axes of the conventional cell.", "The remaining notes are on the crystal's structure and ground state.", "r²SCAN can choose the wrong magnetic order, or give one to a crystal that really has none."], "caution": "The crystal's structure or ground state is in some doubt; see the notes after the results.", "values": {"refractive_index_at_long_wavelengths": 1.5, "electronic_permittivity": 2.24, "refractive_index_at_589_nm": 1.51, "refractive_index_at_589_nm_by_polarisation": {"along a": 1.54, "along b": 1.5, "along c": 1.5}, "birefringence_at_long_wavelengths": 0.033, "birefringence_at_589_nm": 0.043, "abbe_number": 44, "onset_of_direct_absorption_at_1_per_μm_eV": 4.16, "onset_above_band_gap_eV": 0.47, "onset_of_direct_absorption_at_10_per_μm_eV": 4.22, "direct_absorption_at_589_nm_per_μm": 0, "efficiency_of_an_ideal_solar_cell_0.5_μm_thick_by_direct_absorption_percent": 0.1}, "structure": {"cell": {"a": 7.265, "b": 7.116, "c": 10.059}, "sites": [["Rb", "4c", 0.03, 0.25, 0.369], ["Pd", "4c", 0.2121, 0.25, 0.7354], ["Al", "4a", 0, 0, 0], ["F", "4c", 0.0365, 0.25, 0.0126], ["F", "4c", 0.4509, 0.25, 0.8595], ["F", "8d", 0.1252, 0.5047, 0.8459], ["F", "8d", 0.2126, 0.5346, 0.0893]], "relaxed_in": "r²SCAN", "starting_structure": "a calculated one from the Materials Project"}, "ground_state": {"method": "r²SCAN", "program": "dft", "energy_above_hull_meV_per_atom": 0, "magnetic_order": "antiferromagnetic"}, "notes_on_the_results": {"notes": ["Every transition is moved up by 1.83 eV, which makes the least direct gap 3.69 eV, as in HSE06. That is also its band gap.", "The transition across r²SCAN's least direct gap, at a point near k = (0, 0.27, 0), is forbidden or nearly so: its Kane energy 2|p|²/m is under 0.01 eV. No transition at that point up to 3.0 eV higher has a mean Kane energy of 1 eV.", "Direct absorption that is under 1 per μm, but can still matter in a thick piece, begins at the least direct gap of 3.69 eV.", "Some polarisation reaches 1 per μm at 4.15 eV, and each has done so by 4.52 eV. But they don't all reach it at once until 6.43 eV. By axis, it is first reached at 4.15 eV along a, 4.51 eV along b and 4.17 eV along c.", "Up to 11 eV, the mean ε₂, smoothed by 0.1 eV, has peaks of 0.64 at 4.3 eV, 0.74 at 5.4 eV and 1.6 at 7.3 eV.", "The remaining notes are on the crystal's structure and ground state.", "Without a U, the gap in r²SCAN of a compound with moments on an open d shell can be several times too narrow."]}, "run_times": {"this_property": ["HSE06 single point with band energies (36 atoms, 18 k-points, bands at 8 k-points, spin-polarised): 2.7 min on 16 vCPUs (AMD EPYC).", "r²SCAN single point with independent-particle optics (36 atoms, 90 k-points, 274 bands, k·p interpolation between the k-points, spin-polarised): 2.9 min on 16 vCPUs (AMD EPYC).", "r²SCAN single point with independent-particle optics (36 atoms, 90 k-points, 1 k-point for the optics, 72 empty bands, spin-polarised): 2.1 min on 16 vCPUs (AMD EPYC).", "Together these used 2.1 vCPU-hours."]}}